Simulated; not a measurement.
{"formula": "BaPtBiAs", "space_group": "Cmcm", "property": "Bader charges", "method": {"name": "r²SCAN+rVV10, with Bader's analysis of the density", "program": "our DFT code", "known_error": "In our tests on over 100 crystals, our DFT code's and VASP's mean charges of an element differed by 0.01 e in the median, and by about 0.3 e at most, in perchlorates, where our DFT code's match a calculation with all the electrons."}, "notes": ["A Bader charge is not an oxidation state: in a salt it's usually smaller, and in an alloy it also counts how the atoms share the space.", "Our own script averages the atoms' charges, and gives any maximum of the density on a bond between two like atoms of a non-metal or metalloid to those atoms.", "Electrons between the atoms, as in an electride, count as an atom's unless the density has a maximum there.", "The values leave out spin–orbit coupling."], "structure": {"cell": {"a": 4.761, "b": 18.682, "c": 4.834}, "sites": [["Ba", "4c", 0, 0.1172, 0.25], ["Pt", "4c", 0, 0.2986, 0.25], ["Bi", "4c", 0, 0.45, 0.25], ["As", "4c", 0, 0.7485, 0.25]], "relaxed_in": "r²SCAN+rVV10", "starting_structure": "a calculated one from the Open Quantum Materials Database"}, "values": {"mean_charges_e": {"Ba": 1.29, "Pt": -0.69, "Bi": -0.5, "As": -0.11}, "mean_basin_volumes_Å3": {"Ba": 26.8, "Pt": 23.2, "Bi": 37.5, "As": 19.9}}, "ground_state": {"method": "r²SCAN+rVV10", "program": "our DFT code", "energy_above_hull_meV_per_atom": 21, "magnetic_order": "none"}, "run_times": {"this_property": ["Our DFT code, r²SCAN+rVV10 single point with Bader charges (8 atoms, 450 k-points): 20 s on 16 vCPUs (Intel Xeon)."]}}